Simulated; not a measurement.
{"formula": "LaScAu4Zn2", "space_group": "R-3m", "property": "optical response and colour of a metal", "method": {"name": "r²SCAN", "program": "dft", "known_error": "In our tests on 21 metals, its reflectance near 633 nm missed the measured one by 4 percentage points in the median, but by 19 to 28 in copper, TiN and AuAl₂, and in an earlier test by 38 in VN."}, "notes": ["The spectrum is that of independent particles, without local fields or spin–orbit coupling. The free electrons' damping isn't calculated, but taken as 0.1 eV. The transitions between bands are smeared by 0.1 eV, and their lifetimes, which would smooth peaks and dips, are left out.", "A reflectance is a flat surface's at normal incidence, and the colour is that of its mirror reflection in daylight. They and ε are means over polarisations. The film is free-standing and has that mean ε, and the sunlight is AM1.5G. The sphere is far smaller than the wavelength, and a value for a range is a mean over photon energy.", "r²SCAN puts the filled d bands of Au too high, so any transitions from them begin too low, in a true metal by some tenths of an eV. r²SCAN misplaces the f levels of La, so the transitions from or to them are unreliable.", "The lowest plasmon is taken as the first energy at which ε₁ rises through zero with an ε₂ under 2, or under 5 if that zero is sharp. The strongest peak of energy loss can lie far higher. Over 8 eV ε₁ often grazes zero, so the plasmon can be many eV wide, and another zero could have counted. Its energy hasn't been tested against measurement."], "values": {"unscreened_plasma_energy_of_free_electrons_eV": 4.84, "least_unscreened_plasma_energy_over_polarisations_eV": 3.21, "polarisation_of_plasmon_and_onset": "across c", "lowest_plasmon_eV": 11.63, "interband_onset_eV": null, "reflectance_percent": {"450 nm": 52, "550 nm": 58, "633 nm": 65, "650 nm": 67}, "permittivity_at_633_nm": {"ε1": -7.5, "ε2": 11}, "interband_ε2": {"0.5 eV": 108, "0.75 eV": 52, "1 eV": 31, "1.25 eV": 28, "1.5 eV": 19, "2 eV": 11, "3 eV": 8.5, "5 eV": 7.7}, "plasmonic_quality_−ε1/ε2_at_633_nm": 0.7, "colour_CIELAB": {"L*": 81, "a*": 2, "b*": 6, "C*": 6}, "sunlight_absorbed_by_an_opaque_piece_percent": 33, "daylight_through_a_10_nm_film_percent": 35, "width_of_hyperbolic_range_eV": 0.0, "absorption_of_a_small_sphere_in_water_um2_per_um3": {"400 to 700 nm": 25, "700 to 1350 nm": 3.9}, "mean_interband_ε2_from_800_to_2500_nm": 41}, "structure": {"cell": {"a": 4.541, "c": 26.764}, "sites": [["La", "3a", 0, 0, 0], ["Sc", "3b", 0, 0, 0.5], ["Au", "6c", 0, 0, 0.124], ["Au", "6c", 0, 0, 0.3966], ["Zn", "6c", 0, 0, 0.2359]], "relaxed_in": "r²SCAN", "starting_structure": "a calculated one from the Alexandria database"}, "ground_state": {"method": "r²SCAN", "program": "dft", "energy_above_hull_meV_per_atom": 66, "magnetic_order": "none"}, "notes_on_the_results": {"notes": ["The free electrons' plasma energy is 4.84 eV (5.5 across c and 3.2 along c). The plasmon is given for light polarised across c, where the crystal conducts best. That polarisation's ε₁ first rises through zero at 3.51 eV, but with an ε₂ of 4.7 that is too damped to count as a plasmon. With such a loss a zero counts only if its width is under a fifth of its energy, and this one's width is 1.02 eV. The lowest zero that is sharp, or has little loss, is the plasmon at 11.63 eV.", "Up to 8 eV, the mean ε₂ of the transitions between bands has a local peak of 8.4 at 5.2 eV. For light polarised across c, the ε₂ of the transitions between bands is already over 1 at 0.3 eV, the lowest energy that is looked at, so no onset is given. A clear window, in which it stays under 1 just above the plasmon, is looked for only where the plasmon lies under 5 eV.", "At 633 nm, by axis, ε is −10 + 8.2i across c and −1.5 + 16i along c. Depending on the polarisation, it reflects 71% across c and 52% along c, a contrast of 20 points by the unrounded values.", "Between 0.5 and 5 eV, a small sphere of it in water absorbs with its most prominent peak at 3.40 eV, where its cross-section for each volume is 57 μm² per μm³ and ε is −1.0 + 4.9i for the polarisation that absorbs most. The sphere's plasmon needs ε₁ near −3.5 and a small ε₂.", "From 3.52 eV to 3.80 eV, ε₁ is negative for one polarisation and positive for another, and that is the widest of several such stretches. But to count as hyperbolic it has to be larger in size than ε₂ in both, and no such range is 0.05 eV wide. Within that stretch it comes nearest at 3.68 eV, where ε is 1.6 + 5.0i across c and −1.7 + 5.0i along c."]}, "run_times": {"this_property": ["r²SCAN single point with independent-particle optics (8 atoms, 400 k-points, 127 bands, k·p interpolation between the k-points): 90 s on 4 vCPUs (AMD EPYC)."]}}